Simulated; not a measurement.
{"formula": "CuAs2O4", "space_group": "P4_2/mbc", "property": "the elastic constants, and the bulk, shear and Young's moduli", "method": {"name": "small strains, starting from the crystal as relaxed in r²SCAN+D4", "program": "our DFT code", "run_in": "r²SCAN+D4", "as_run": ["Our DFT code strained the relaxed crystal, in r²SCAN+D4."], "by_quantity": ["bulk modulus: r²SCAN+D4, Hill's mean"], "in_general": "The cell is strained slightly along each independent direction, its atoms are relaxed, and the elastic constants are read from the stresses, in the ground state's own method and magnetic order. The moduli are Hill's means for a dense polycrystal at 0 K. They say how a perfect crystal gives at first, and nothing of when it yields or breaks. Our DFT code, VASP or ABINIT gives the forces and stresses, and our own scripts fit the constants to them. Outside our DFT code they also relax the atoms, and they correct VASP's stress for its cutoff."}, "notes": ["Our DFT code strained the relaxed crystal, in r²SCAN+D4."], "caution": "Some of these results are doubtful; see the notes after them.", "values": {"bulk_modulus_in_GPa": 42, "shear_modulus_in_GPa": 18, "Young's_modulus_in_GPa": 46}, "structure": {"cell": {"a": 8.581, "c": 5.53}, "sites": [["Cu", "4d", 0, 0.5, 0.25], ["As", "8h", 0.1595, 0.2006, 0], ["O", "8g", 0.2019, 0.7019, 0.25], ["O", "8h", 0.1246, 0.4034, 0]], "relaxed_in": "r²SCAN+D4", "starting_structure": "a measured one from the Crystallography Open Database"}, "notes_on_the_results": {"notes": ["Elastic constants in GPa (atoms relaxed under strains of about 1%, x along a and y in the plane of a and b): C₁₁ = 42.4, C₁₂ = 35.8, C₁₃ = 21.8, C₃₃ = 170, C₄₄ = 17.4, C₆₆ = 30.1.", "A polycrystal, by Hill's mean: bulk modulus 41.6 GPa, shear modulus 17.6 GPa, Young's modulus 46.2 GPa, Poisson's ratio 0.31. The crystal is so anisotropic that the mean is only a rough guide, since Reuss's and Voigt's bounds put the shear modulus between 10.5 and 24.7 GPa.", "A scan of these strained cells with the program dftd4 found no sharp step in D4."]}, "run_times": {"this_calculation": ["Our DFT code, r²SCAN+D4 relaxation in a fixed cell for the elastic constants, 5 runs (28 atoms, 54 k-points, spin-polarised): from 10 s (1 step) to 97 s (6 steps) on 16 vCPUs, summing to 4.0 min.", "dftd4, D4 dispersion coefficients under strain (28 atoms): 2 s on 4 vCPUs (AMD EPYC).", "Together these used 64 vCPU-minutes."]}}